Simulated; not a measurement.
{"series": "Interstitial H, in a stack of amorphous Al₂O₃ between W(110) electrodes, by its depth", "what_changes": "its depth", "about": "These values are gathered from the members' own records, and the series may have further members that aren't given here. A pair of members is compared in the methods that have both. The methods disagree on it if two put it in opposite orders, each by more than any stated margin, and it's otherwise too close to tell if one is within that margin. Signs are counted likewise. A percentage is null where the mean size is within the margin. Agreement between methods doesn't show that they're right.", "quantities": [{"quantity": "the formation energy at the electrode's Fermi level, with atoms from their elements, in eV", "methods_and_checks": ["Plane-wave PAW DFT, with waves that fade out about a cutoff of 510 eV and end at 561, a shifted 2×2×1 k-mesh and 0.2 eV of Gaussian smearing, extrapolated to none. The meta-GGA r²SCAN relaxed all the atoms, and so did the screened hybrid HSE06 for a defect that was put over 3.5 Å into the oxide. The other values, with the meta-GGA LAK's and the GGA PBEsol's, are single points on r²SCAN's structures. Each functional's last run had a search for lower electronic states, and a free spin unless a note says otherwise. A hybrid gives the oxide the widest gap of these, and is the least suited to the metal. Against 10 measured barriers for electrons, in stacks with stoichiometric interfaces, HSE06 was 1.34 eV off on average (42% of their size), mostly too low. That failed our check, as it did no better between like cases than predicting no change. Against 8 measured barriers for electrons, in stacks with oxidised interfaces, HSE06 was 0.80 eV off on average (25% of their size), mostly too low. That failed our check, as it did no better between like cases than predicting no change. A defect's shift of the barrier had the measured sign in 9 of 9 cases in HSE06, as a median over sites, though 7 of those medians were under 0.1 eV. No formation energy or size of a shift was checked. The members also differ in their sites' own bonding. The cell is neutral, so any charge on the defect comes from the electrodes, whose Fermi level sets it. Every value is for this cell's 8.8 × 10¹³ defects per cm², with no correction to a lone defect. Inside the oxide that density favours smaller charges, lowers a positive defect's levels and raises a negative one's. No value has vibrations or temperature. "], "members": [{"member": "1.1 Å from the electrode's outer plane at interface 1", "note": "The barrier's shift is this form's, and not the defect's in general. In r²SCAN another form, in which no atom has left its site, is 0.14 eV higher, and at this cell's density shifts it by +0.01 eV instead of −0.15.", "HSE06": -0.83, "LAK": -0.71, "r²SCAN": -0.76, "PBEsol": -0.72}, {"member": "8.7 Å from the electrode's outer plane at interface 1, in the amorphous Al₂O₃", "note": "Its charge state is +1 in HSE06 and −1 in LAK and r²SCAN. In HSE06 charge −1 is only 0.01 eV higher. In LAK charge +1 is only 0.05 eV higher. By a continuum model that is good to about a factor of two, with a charge of +1 its periodic copies raise the formation energy by roughly 0.1 eV, against a lone defect's between the same electrodes. By a continuum model that is good to about a factor of two, with a charge of −1 its periodic copies raise the formation energy by roughly 0.1 eV, against a lone defect's between the same electrodes.", "HSE06": 1.29, "LAK": 1.43, "r²SCAN": 1.3}], "agreement": {"margin": 0.05, "all methods": {"on_each_member's_sign": {"agree": 2, "disagree": 0}, "on_each_pair's_order": {"agree": 1, "disagree": 0}}, "LAK against HSE06": {"on_each_member's_sign": {"agree": 2, "disagree": 0}, "on_each_pair's_order": {"agree": 1, "disagree": 0}, "mean_difference": 0.13, "mean_absolute_difference_as_percent_of_the_mean_size": 12.3, "mean_absolute_difference_in_changes_between_members_as_percent_of_their_mean_size": 0.9}, "r²SCAN against HSE06": {"on_each_member's_sign": {"agree": 2, "disagree": 0}, "on_each_pair's_order": {"agree": 1, "disagree": 0}, "mean_difference": 0.04, "mean_absolute_difference_as_percent_of_the_mean_size": 3.8, "mean_absolute_difference_in_changes_between_members_as_percent_of_their_mean_size": 2.8}}}]}